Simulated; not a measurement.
{"material": "amorphous Sn₃₄In₃₁Al₂₇Ga₈ oxide", "family": "amorphous oxide semiconductors", "design": {"base": "Sn", "second": "Ga", "second_percent": 8, "third": "In", "third_percent": 31, "fourth": "Al", "fourth_percent": 27}, "nominal_atomic_percent": {"Al": 10.11, "Ga": 3.0, "In": 11.61, "O": 62.55, "Sn": 12.73}, "method": "One cell of this glass, which learned potentials quenched from the melt and DFT then relaxed. One cell's values scatter about the glass's. Springs kept the hot anions from pairing. So fast a quench leaves more disorder than a real glass has, and the composition may really crystallise or unmix. VASP then calculated the cells in r²SCAN+rVV10 at one k-point, without spin. A cell counts as relaxed if no force is over 0.15 eV/Å. A learned potential proposes how the ions follow a strain or a field, and directions in which it slides are pinned. That can leave one cell's modulus a fifth too high. The moduli are Voigt's averages, an upper bound. Neighbours are counted within 1.32 times the cation's usual distance to its three nearest anions, and their means are over the cations. The mean bond length averages each kind of bond's median. The formation energy is from the elements' crystals and molecules, whose runs had their own cutoff and k-meshes, with no correction. The electrons' responses are plain r²SCAN's. The spectrum is of independent electrons on a finer mesh, with the empty bands raised by HSE06's shift. Tauc's line is fitted where α is 30,000 to 200,000 per cm, and no gap is given where it ends well below the cells' lowest transitions. The index is at 633 nm, from ε∞ in a finite field, with that spectrum's dispersion.", "check_against_measurements": {"summary": "Against measurements on dense films and bulk glasses of oxides and oxynitrides, this method's mean error, and its root-mean-square error in a change, were: density 1% low and 5% (45 cases); Young's modulus 18% low and 21% (29 cases); index 1% high and 3% (34 cases); dielectric constant κ 3% low and 37% (76 cases); Tauc gap 13% low and 23% (31 cases, and 1 with no value). Over amorphous materials of all sorts, they were 1% high and 2% for 50 bond lengths, and 1% high and 13% for 53 coordination numbers. No formation energy or thermal conductivity was compared.", "properties": {"density": {"bar": "met", "least_change_taken_as_resolved": "12%"}, "Young's modulus": {"bar": "missed, with an error in a change of 21% (23% among films), against a bar of 11% and 64% for predicting no change", "least_change_taken_as_resolved": "26%"}, "refractive index": {"bar": "missed, with an error in a change of 4.1% among films, against a bar of 3.5% and 19% for predicting no change", "least_change_taken_as_resolved": "7%"}, "dielectric constant κ": {"bar": "missed, with an error in a change of 37% (45% among films), against a bar of 15% and 90% for predicting no change", "least_change_taken_as_resolved": "57%"}, "mean bond length": {"bar": "missed, with an error in a change of 2.7% among films, against a bar of 2% and 22% for predicting no change", "least_change_taken_as_resolved": "4%"}, "mean coordination number": {"bar": "missed, with an error in a change of 13% (15% among films), against a bar of 10% and 69% for predicting no change", "least_change_taken_as_resolved": "17%"}}}, "atoms_in_the_cell": {"Al": 10, "Ga": 3, "In": 11, "O": 60, "Sn": 12}, "density_g_per_cm3": 5.972, "youngs_modulus_gpa": 128.388, "mean_coordination": 5.528, "mean_bond_length_angstrom": 2.031, "formation_energy_ev_per_atom": -2.176, "bulk_modulus_gpa": 125.763, "shear_modulus_gpa": 48.271, "failures": [], "structure_from_the_learned_potential": {"cubic_cell_side_angstrom": 10.479, "positions_angstrom": {"Al": [[1.214, 8.07, 7.869], [4.526, 5.015, 4.405], [9.649, 1.378, 5.084], [7.607, 4.246, 9.557], [6.842, 10.348, 9.97], [8.044, 9.727, 3.32], [10.385, 3.205, 0.317], [0.938, 0.134, 6.845], [10.111, 3.952, 3.071], [2.476, 0.088, 2.358]], "Ga": [[7.611, 6.328, 2.426], [5.216, 9.166, 2.328], [6.181, 0.952, 4.817]], "In": [[9.23, 1.952, 8.293], [5.825, 3.704, 7.249], [2.588, 2.298, 4.796], [7.798, 9.813, 7.252], [3.778, 9.261, 5.109], [2.476, 3.633, 1.899], [5.095, 1.931, 2.167], [9.098, 5.601, 7.437], [6.469, 7.208, 5.223], [10.156, 8.95, 1.513], [2.141, 3.512, 8.345]], "O": [[0.743, 9.736, 8.537], [8.187, 5.907, 9.32], [3.335, 5.11, 8.944], [4.634, 5.126, 6.228], [9.365, 3.099, 4.69], [1.057, 1.725, 7.985], [9.494, 0.614, 6.746], [2.82, 7.963, 8.752], [4.066, 3.492, 3.71], [3.243, 0.258, 9.509], [5.918, 4.305, 9.254], [9.826, 9.292, 3.58], [0.623, 8.84, 6.293], [5.918, 10.443, 6.393], [4.145, 2.456, 7.672], [2.837, 10.239, 6.712], [2.02, 3.847, 6.242], [0.795, 6.871, 3.739], [1.27, 4.099, 3.705], [9.987, 2.452, 2.116], [8.243, 8.118, 6.127], [0.91, 1.069, 5.243], [3.216, 6.155, 4.134], [3.877, 8.054, 1.342], [7.44, 0.918, 8.608], [6.357, 10.381, 3.196], [8.475, 3.5, 0.34], [6.148, 5.462, 3.816], [2.403, 9.125, 3.413], [10.117, 5.985, 5.73], [0.264, 4.693, 1.344], [7.699, 7.858, 3.481], [6.193, 8.969, 0.695], [8.534, 10.26, 1.632], [1.688, 2.693, 0.012], [6.527, 1.265, 0.578], [4.346, 3.371, 0.887], [5.153, 6.992, 9.432], [8.823, 7.188, 1.004], [5.429, 9.786, 8.927], [2.098, 6.736, 6.73], [4.123, 0.111, 1.691], [7.912, 8.963, 9.25], [8.694, 5.049, 3.173], [5.017, 8.159, 3.866], [4.254, 0.882, 4.561], [6.418, 5.974, 1.027], [9.882, 1.489, 10.196], [3.07, 5.598, 1.391], [8.176, 0.55, 4.571], [10.468, 6.992, 8.594], [6.457, 2.678, 5.561], [1.035, 7.474, 0.939], [6.987, 2.66, 2.91], [8.14, 3.65, 7.95], [7.396, 5.347, 6.103], [4.921, 7.889, 6.527], [0.084, 4.345, 9.219], [1.297, 10.205, 1.083], [2.275, 1.745, 2.77]], "Sn": [[7.102, 7.406, 10.171], [8.205, 1.806, 1.485], [9.973, 7.897, 4.968], [1.31, 0.72, 9.818], [2.422, 7.212, 2.503], [7.527, 3.99, 4.485], [4.623, 5.191, 0.104], [4.011, 8.894, 10.052], [1.555, 5.502, 5.188], [4.389, 0.52, 7.726], [3.903, 6.563, 7.612], [10.38, 6.114, 10.397]]}}, "structure_relaxed_by_dft": {"cubic_cell_side_angstrom": 10.469, "positions_angstrom": {"Al": [[1.215, 8.07, 7.863], [4.525, 5.019, 4.401], [9.644, 1.366, 5.082], [7.594, 4.247, 9.549], [6.835, 10.344, 9.96], [8.035, 9.718, 3.313], [10.368, 3.209, 0.32], [0.94, 0.136, 6.836], [10.105, 3.952, 3.066], [2.474, 0.072, 2.355]], "Ga": [[7.588, 6.322, 2.433], [5.226, 9.13, 2.326], [6.182, 0.951, 4.812]], "In": [[9.212, 1.956, 8.277], [5.81, 3.698, 7.249], [2.597, 2.286, 4.8], [7.786, 9.802, 7.241], [3.775, 9.249, 5.11], [2.475, 3.62, 1.896], [5.079, 1.896, 2.165], [9.09, 5.607, 7.427], [6.462, 7.204, 5.238], [10.147, 8.936, 1.514], [2.129, 3.514, 8.338]], "O": [[0.744, 9.727, 8.529], [8.164, 5.909, 9.301], [3.326, 5.106, 8.942], [4.643, 5.143, 6.223], [9.351, 3.081, 4.676], [1.058, 1.723, 7.973], [9.496, 0.604, 6.742], [2.816, 7.971, 8.75], [4.062, 3.492, 3.719], [3.225, 0.281, 9.498], [5.904, 4.284, 9.254], [9.826, 9.297, 3.573], [0.63, 8.835, 6.283], [5.9, 10.429, 6.392], [4.125, 2.459, 7.645], [2.834, 10.245, 6.702], [2.01, 3.844, 6.241], [0.786, 6.868, 3.716], [1.27, 4.098, 3.703], [9.977, 2.455, 2.104], [8.243, 8.104, 6.127], [0.915, 1.065, 5.23], [3.216, 6.158, 4.13], [3.896, 8.001, 1.342], [7.416, 0.928, 8.591], [6.351, 10.383, 3.175], [8.462, 3.499, 0.34], [6.143, 5.465, 3.804], [2.417, 9.103, 3.406], [10.117, 5.979, 5.724], [0.257, 4.697, 1.344], [7.7, 7.864, 3.479], [6.216, 8.957, 0.703], [8.532, 10.258, 1.631], [1.678, 2.692, 0.019], [6.513, 1.264, 0.576], [4.353, 3.355, 0.893], [5.154, 6.984, 9.416], [8.822, 7.183, 0.998], [5.409, 9.778, 8.944], [2.108, 6.745, 6.723], [4.109, 0.066, 1.647], [7.903, 8.958, 9.231], [8.69, 5.042, 3.168], [5.03, 8.148, 3.881], [4.259, 0.87, 4.52], [6.409, 5.959, 1.022], [9.859, 1.494, 10.182], [3.057, 5.58, 1.384], [8.165, 0.527, 4.588], [10.461, 6.981, 8.58], [6.454, 2.675, 5.569], [1.052, 7.471, 0.921], [6.973, 2.652, 2.917], [8.13, 3.658, 7.94], [7.4, 5.355, 6.088], [4.921, 7.899, 6.541], [0.08, 4.343, 9.214], [1.302, 10.181, 1.077], [2.292, 1.73, 2.766]], "Sn": [[7.093, 7.403, 10.16], [8.19, 1.806, 1.486], [9.967, 7.894, 4.958], [1.292, 0.726, 9.812], [2.419, 7.192, 2.495], [7.517, 3.988, 4.483], [4.618, 5.183, 0.112], [3.981, 8.913, 10.07], [1.558, 5.501, 5.186], [4.382, 0.525, 7.731], [3.905, 6.57, 7.622], [10.372, 6.117, 10.39]]}}, "run_times": ["melt and quench on the learned potential PET-MAD-S 1.6 (with VASP's single points, to correct its pressure), 6 runs (96 to 104 atoms): 2,922 to 5,237 s each on 16 vCPUs (AMD EPYC, Intel Xeon).", "r²SCAN+rVV10 relaxation in VASP, 6 runs (96 to 104 atoms): 705 to 5,136 s each on 16 vCPUs (AMD EPYC, Intel Xeon).", "r²SCAN response to a field in VASP, 4 runs (96 to 104 atoms): 1,447 to 3,329 s each on 16 vCPUs (AMD EPYC, Intel Xeon).", "r²SCAN+rVV10 force constants in VASP, 4 runs (96 to 104 atoms): 1,062 to 2,066 s each on 16 vCPUs (AMD EPYC).", "r²SCAN+rVV10 elastic constants in VASP, with no result: 3,407 s on 16 vCPUs (AMD EPYC).", "HSE06 levels in VASP, 4 runs (96 to 104 atoms): 192 to 314 s each on 16 vCPUs (AMD EPYC, Intel Xeon).", "r²SCAN optical spectrum in VASP, 4 runs (96 to 104 atoms): 1,039 to 2,304 s each on 16 vCPUs (AMD EPYC, Intel Xeon).", "r²SCAN+rVV10 elastic constants in VASP, 5 runs (96 to 104 atoms): 1,899 to 10,442 s each on 16 vCPUs (AMD EPYC, Intel Xeon)."]}